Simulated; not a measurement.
{"formula": "LaIrH6", "space_group": "R-3m", "property": "refractive index and optical absorption", "method": {"name": "r²SCAN by independent particles, moved to HSE06's gap, without excitons, local fields, phonons or spin–orbit coupling", "program": "dft", "known_error": "In our tests on 54 crystals with direct gaps over 1.2 eV, it missed the refractive index measured below the gap by 3% on average, while Abbe numbers were about a quarter too high, and absorption near the edge was often only half the measured."}, "notes": ["If p, d or f levels of Ir form a band edge, spin–orbit coupling mixes them, which can brighten a weak or forbidden transition, though not one that parity forbids. r²SCAN misplaces the f levels of La, so the transitions from or to them are unreliable.", "If this gap lies between the filled and the empty d levels of Ir, excitations within that shell can absorb light far below it.", "The onsets share the error of HSE06's gap. In our tests on nine compounds of Pd, Pt or Ir without moments, none an oxide, fluoride or chloride, HSE06 missed the measured gap by 0.3 eV on average, either way.", "Coordinates of k are in the reciprocal axes of the conventional cell.", "The remaining notes are on the crystal's structure and ground state.", "The gap in r²SCAN is typically 20 to 30% too narrow, by our tests.", "With spin–orbit coupling a gap in r²SCAN is usually too narrow, so it needn't be nearer the real one than the gap without."], "caution": "Some of these results are doubtful; see the notes after them.", "structure": {"cell": {"a": 6.554, "c": 6.257}, "sites": [["La", "3a", 0, 0, 0], ["Ir", "3b", 0, 0, 0.5], ["H", "18h", 0.1171, 0.8829, 0.6599]], "relaxed_in": "r²SCAN", "starting_structure": "a calculated one, made by putting other elements into a structure from the Materials Project or the Crystallography Open Database and relaxing it with the learned potential PET-OMat"}, "values": {"refractive_index_at_long_wavelengths": 2.5, "electronic_permittivity": 6.27, "refractive_index_at_589_nm": 2.66, "refractive_index_at_589_nm_by_polarisation": {"across c": 2.55, "along c": 2.87}, "birefringence_at_long_wavelengths": 0.257, "birefringence_at_589_nm": 0.317, "abbe_number": 12, "onset_of_direct_absorption_at_1_per_μm_eV": 3.32, "onset_above_band_gap_eV": 0.01, "onset_of_direct_absorption_at_10_per_μm_eV": 3.47, "direct_absorption_at_589_nm_per_μm": 0, "efficiency_of_an_ideal_solar_cell_0.5_μm_thick_by_direct_absorption_percent": 2.2}, "ground_state": {"method": "r²SCAN", "program": "dft", "energy_above_hull_meV_per_atom": 102, "magnetic_order": "none"}, "notes_on_the_results": {"notes": ["Every transition is moved up by 0.55 eV, which makes the least direct gap 3.31 eV, as in HSE06. That is also its band gap.", "The transition across r²SCAN's least direct gap, at a point near k = (0.4, 0.4, 0), is weak: its Kane energy 2|p|²/m is 0.06 eV, as a mean over polarisations (0.08 across c and 0.04 along c). The first transition at that point whose mean Kane energy is 1 eV or more lies 0.47 eV higher.", "The polarisations' onsets lie close together: their spread, from where one reaches 1 per μm to where all do, is 0.02 eV.", "Up to 10 eV, the mean ε₂, smoothed by 0.1 eV, has peaks of 8.3 at 4.3 eV, 8.7 at 5.4 eV and 4.3 at 9.2 eV.", "Spin–orbit coupling, which is left out, narrows the least direct gap by 0.17 eV, and may move the onsets by as much.", "The remaining notes are on the crystal's structure and ground state.", "The crystal lies 102 meV per atom above another structure of this formula, one from Alexandria in space group R-3m too but with its atoms arranged differently."]}, "run_times": {"this_property": ["HSE06 single point with band energies (8 atoms, 128 k-points, bands at 2 k-points): 8 s on 16 vCPUs (Intel Xeon).", "r²SCAN single point with independent-particle optics (8 atoms, 250 k-points, 54 bands, k·p interpolation between the k-points): 24 s on 4 vCPUs (Intel Xeon).", "r²SCAN single point with independent-particle optics (8 atoms, 250 k-points, 1 k-point for the optics, 29 empty bands): 9 s on 4 vCPUs (Intel Xeon).", "Together these used 4.3 vCPU-minutes."]}}